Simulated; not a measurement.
{"formula": "Y2Pd2Pb", "space_group": "P4/mbm", "property": "electric field gradients and quadrupole couplings", "method": {"name": "r²SCAN", "program": "our DFT code", "known_error": "In our tests on 74 crystals, 83 quadrupole couplings of various elements lay typically 10% from the measured ones, and within 25% four times in five, though small ones can be far off."}, "notes": ["The gradients are for atoms at rest. Vzz is the tensor's principal value of largest size. A coupling is the size of eQVzz/h, for the isotope's tabulated quadrupole moment Q (Stone, IAEA, INDC(NDS)-0833, 2021).", "Spin–orbit coupling is left out, which can move the gradients at and beside Pb. In our tests it moved some heavy elements' by next to nothing, and Bi's in Bi₂Se₃ by over half.", "The gradient at Pd is what is left of large parts that cancel. In our repeats of gradients over 0.3 × 10²¹ V/m² that passed our other checks, our DFT code's and VASP's sizes differed by over a quarter at 3 of 36 sites of Pd and 12 of 55 of Pt.", "We haven't compared a gradient at Pb with measurement, so the known error doesn't cover it."], "caution": "Some of these results are doubtful; see the notes after them.", "values": {"sites": {"Y": {"Vzz_1e21_V_per_m2": 5.8, "asymmetry": 0.53}, "Pd": {"Vzz_1e21_V_per_m2": 11.5, "asymmetry": 0.25, "Vzz_axis": "along c", "isotope": "105Pd", "quadrupole_coupling_size_MHz": 183, "highest_NQR_line_MHz": 54.3}, "Pb": {"Vzz_1e21_V_per_m2": 20.1, "asymmetry": 0.0}}}, "structure": {"cell": {"a": 7.81, "c": 3.678}, "sites": [["Y", "4g", 0.1741, 0.6741, 0], ["Pd", "4h", 0.3752, 0.8752, 0.5], ["Pb", "2b", 0, 0, 0.5]], "relaxed_in": "r²SCAN", "starting_structure": "a measured one from the Crystallography Open Database"}, "ground_state": {"method": "r²SCAN", "program": "our DFT code", "energy_above_hull_meV_per_atom": 0, "magnetic_order": "none"}, "notes_on_the_results": {"notes": ["By Löwdin's projections, Pd's d orbitals hold 9.35 electrons, and dxy + dx²−y² − (dxz + dyz)/2 − dz² is +0.02, with z along the axis of Vzz. These counts move charge from anions to cations, so they compare only between sites with like neighbours, and to about 0.03 electron. A positive imbalance makes Vzz more positive, but uneven p orbitals, which aren't counted, often outweigh it.", "At Y and Pb, a coarser mesh of k-points may change the gradient by up to a quarter, or by 0.04 × 10²¹ V/m² where it is small."]}, "run_times": {"this_property": ["Our DFT code, r²SCAN single point with electric field gradients (10 atoms, 1,782 k-points): 16 s on 16 vCPUs (AMD EPYC).", "Our DFT code, r²SCAN single point with electric field gradients (10 atoms, 768 k-points): 33 s on 4 vCPUs (AMD EPYC).", "Our DFT code, r²SCAN single point (10 atoms, 400 k-points): 27 s on 4 vCPUs (AMD EPYC).", "Together these used 8.3 vCPU-minutes."]}}